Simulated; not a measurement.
{"formula": "Gd4Au2O9", "space_group": "Pbcn", "property": "magnetic ordering temperature, exchange couplings and magnons", "method": {"name": "r²SCAN fit to collinear orders' energies, with a classical Monte Carlo", "program": "The DFT code and UppASD 6.0.2", "known_error": "Our tests had too few crystals with such spins to give its error."}, "notes": ["The couplings are from the energies of collinear orders, with the relaxed crystal held. 21 runs were made, in cells of up to 120 atoms. The k-meshes have 8 to 12 points.", "The magnons are from linear spin-wave theory without anisotropy.", "The Curie–Weiss temperature is much rougher than an ordering temperature, and can have the wrong sign where couplings compete.", "A coupling's neighbours are the number of such pairs that an atom of its first site has, on average.", "With the same couplings, quantum spins S would have mean-field and Curie–Weiss temperatures (S + 1)/S times as large as these classical ones.", "The model leaves out the spins' dipolar energy, which matters where they order at a few kelvin.", "An element's sites are numbered as they come in the structure.", "The values leave out spin–orbit coupling.", "The remaining notes are on the crystal's structure and ground state.", "The measured crystal that matches it was made under high pressure, and may be only metastable at normal pressure.", "The gap in r²SCAN is typically 20 to 30% too narrow, by our tests.", "r²SCAN can choose the wrong magnetic order, or give one to a crystal that really has none."], "structure": {"cell": {"a": 11.771, "b": 5.966, "c": 11.775}, "sites": [["Gd", "8d", 0.011, 0.2411, 0.0904], ["Gd", "8d", 0.1589, 0.1974, 0.764], ["Au", "8d", 0.2283, 0.4192, 0.5107], ["O", "4c", 0, 0.0228, 0.25], ["O", "8d", 0.0758, 0.3873, 0.5886], ["O", "8d", 0.1143, 0.0631, 0.9458], ["O", "8d", 0.1629, 0.4385, 0.3507], ["O", "8d", 0.1972, 0.1268, 0.1594]], "relaxed_in": "r²SCAN", "starting_structure": "a measured one from the Crystallography Open Database"}, "values": {"neel_temperature_K": 5.7, "mean_field_temperature_K": 8.8, "curie_weiss_temperature_K": -7.9, "model_keeps_the_order": true, "magnon_bandwidth_meV": 0.68, "fastest_magnon_speed_km_per_s": 0.26, "slowest_magnon_speed_km_per_s": 0.16, "mean_spins_with_what_they_induce_μB": {"Gd1": 7.0, "Gd2": 7.0}, "chief_couplings": [{"pair": "Gd1–Gd1", "distance_Å": 3.59, "neighbours": 1, "spins": "opposed", "J_meV": -0.73}, {"pair": "Gd1–Gd1", "distance_Å": 3.76, "neighbours": 1, "spins": "opposed", "J_meV": -0.58}, {"pair": "Gd1–Gd1", "distance_Å": 3.76, "neighbours": 1, "spins": "parallel", "J_meV": 0.03}, {"pair": "Gd2–Gd2", "distance_Å": 3.67, "neighbours": 2, "spins": "opposed", "J_meV": -0.71}, {"pair": "Gd2–Gd2", "distance_Å": 3.75, "neighbours": 1, "spins": "parallel", "J_meV": -0.03}, {"pair": "Gd1–Gd2", "distance_Å": 3.71, "neighbours": 1, "spins": "opposed", "J_meV": -0.45}, {"pair": "Gd1–Gd2", "distance_Å": 3.75, "neighbours": 1, "spins": "opposed", "J_meV": -0.2}, {"pair": "Gd1–Gd2", "distance_Å": 4.23, "neighbours": 1, "spins": "parallel", "J_meV": -0.03}, {"pair": "Gd1–Gd2", "distance_Å": 4.26, "neighbours": 1, "spins": "opposed", "J_meV": -0.08}, {"pair": "Gd1–Gd2", "distance_Å": 4.29, "neighbours": 1, "spins": "opposed", "J_meV": -0.07}, {"pair": "Gd1–Gd2", "distance_Å": 4.41, "neighbours": 1, "spins": "parallel", "J_meV": 0.07}, {"pair": "Gd1–Gd2", "distance_Å": 4.5, "neighbours": 1, "spins": "parallel", "J_meV": 0.02}, {"pair": "Gd1–Gd2", "distance_Å": 4.63, "neighbours": 1, "spins": "parallel", "J_meV": 0.05}]}, "ground_state": {"method": "r²SCAN", "program": "dft", "energy_above_hull_meV_per_atom": 1, "magnetic_order": "antiferromagnetic"}, "notes_on_the_results": {"notes": ["They are fitted to E = −Σ J e·e over pairs of unit vectors, so a positive J favours parallel spins. There are 16 couplings, out to 6.1 Å, which take in those of longer bonds. Of the couplings, 3 are too small to tell from none, and taken as none. The fit misses the energies by 0.00 meV per spin, where those energies span 2.2 meV per spin.", "All of one atom's couplings add up to: Gd1 +2.26, Gd2 +2.31 meV. In such a sum each counts as positive where it favours this order. In the model, parallel spins lie 2.2 meV per spin above this order, with the structure held.", "In the model this order is stable against every small turn, so no spiral, canting or other order lies lower."]}, "run_times": {"this_property": ["r²SCAN single point, 21 runs (spin-polarised): from 27 s (60 atoms, 12 k-points) to 3.8 min (120 atoms, 8 k-points) on 16 vCPUs, summing to 25 min.", "UppASD, classical Heisenberg Monte Carlo temperature scan with the model's ground state and spin waves (16 spins and 88 couplings per cell, supercells of some thousands of spins): 27 s on 16 vCPUs (AMD EPYC).", "Together these used 6.8 vCPU-hours."]}}